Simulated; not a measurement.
{"formula": "BaZrSeS2", "space_group": "P4/mmm", "property": "infrared spectrum", "method": {"name": "r²SCAN+rVV10, from the harmonic vibrations at Γ and the Born charges, with the response to a field in r²SCAN", "program": "dft", "known_error": "In our tests of r²SCAN on 200 measured infrared and Raman lines of 41 crystals, half of the frequencies were within 1.6% and nine in ten within 7%, soft ones worst, but no intensity was compared with a measurement."}, "notes": ["By symmetry, the optical modes are 3A2u + 4Eu, seen in infrared spectra alone; and B2u, seen in neither.", "Only a few kinds of bond are examined in naming a mode's motion, so it may also stretch others.", "The lines are at their harmonic, transverse frequencies, and a negative one is imaginary. Stability away from Γ wasn't calculated. Intensities are areas, averaged over directions and for a mole of the formula as it's written. A relative one has the largest as 100, and is null where symmetry forbids the line. Brackets give the direction of the field that is absorbed. Only the main shares of the kinetic energy are given."], "caution": "The crystal's structure or ground state is in some doubt; see the notes after the results.", "values": {"infrared_active_lines": 7, "strongest_line_cm-1": null, "as_calculated_for_the_unstable_structure": {"strongest_line_cm-1": 325, "its_intensity_km_per_mol": 2930, "total_intensity_km_per_mol": 6558, "highest_polar_longitudinal_frequency_cm-1": 431, "lines": [{"frequency_cm-1": -30, "symmetry": "A2u (∥ c)", "relative_intensity": 14, "raman_active": false, "kinetic_energy": "Ba 54%, S 33%"}, {"frequency_cm-1": 25, "symmetry": "Eu (⊥ c)", "relative_intensity": 73, "raman_active": false, "kinetic_energy": "S 43%, Zr 33%, Se 20%"}, {"frequency_cm-1": 37, "symmetry": "Eu (⊥ c)", "relative_intensity": 0, "raman_active": false, "kinetic_energy": "Zr 30%, S 30%, Ba 29%"}, {"frequency_cm-1": 47, "symmetry": "B2u", "relative_intensity": null, "raman_active": false, "kinetic_energy": "S 100%"}, {"frequency_cm-1": 73, "symmetry": "A2u (∥ c)", "relative_intensity": 25, "raman_active": false, "kinetic_energy": "Zr 61%, S 30%", "motion": "stretches Zr–Se"}, {"frequency_cm-1": 74, "symmetry": "Eu (⊥ c)", "relative_intensity": 0, "raman_active": false, "kinetic_energy": "Se 46%, Ba 29%, S 19%"}, {"frequency_cm-1": 238, "symmetry": "A2u (∥ c)", "relative_intensity": 12, "raman_active": false, "kinetic_energy": "Se 67%, S 20%", "motion": "stretches Zr–Se"}, {"frequency_cm-1": 325, "symmetry": "Eu (⊥ c)", "relative_intensity": 100, "raman_active": false, "kinetic_energy": "S 92%", "motion": "stretches Zr–S"}]}}, "structure": {"cell": {"a": 5.002, "c": 5.273}, "sites": [["Ba", "1a", 0, 0, 0], ["Zr", "1d", 0.5, 0.5, 0.5], ["Se", "1c", 0.5, 0.5, 0], ["S", "2e", 0, 0.5, 0.5]], "relaxed_in": "r²SCAN+rVV10", "starting_structure": "a calculated one from the Alexandria database"}, "ground_state": {"method": "r²SCAN+rVV10", "program": "dft", "energy_above_hull_meV_per_atom": 59, "magnetic_order": "none"}, "notes_on_the_results": {"notes": ["No line or strength counts as a value, since the structure is unstable.", "The Born charges, as means over directions and each element's atoms, are 2.90 for Ba, 8.29 for Zr, −3.55 for Se and −3.82 for S. A line's dipole needn't follow from the mean Born charges, since their principal values run from −6.04 to −2.31 for Se and from −7.00 to −2.15 for S.", "An imaginary frequency means that in r²SCAN+rVV10 the crystal would distort along that vibration. Moving the atoms along the vibration at 30i cm⁻¹ would lower the space group to P4mm.", "The remaining notes are on the crystal's structure and ground state.", "At its size, the gap in r²SCAN+rVV10 is typically 20 to 40% too narrow, by our tests, and can be under half the real one."]}, "run_times": {"this_property": ["r²SCAN+rVV10 finite-difference Γ-point phonons with their ground state, 2 runs (5 atoms): 10 s (180 k-points) and 22 s (686 k-points) on 16 vCPUs (AMD EPYC).", "r²SCAN DFPT permittivity and Born charges with their ground state (5 atoms, 180 k-points, 1,210-point k-mesh for the density and further k-points of its own for the field's response): 69 s on 4 vCPUs (Intel Xeon).", "Together these used 13 vCPU-minutes."]}}